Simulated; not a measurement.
{"formula": "CaNiIrP2", "space_group": "I-4m2", "property": "optical response and colour of a metal", "method": {"name": "r²SCAN", "program": "dft", "known_error": "In our tests on 21 metals, its reflectance near 633 nm missed the measured one by 4 percentage points in the median, but by 19 to 28 in copper, TiN and AuAl₂, and in an earlier test by 38 in VN."}, "notes": ["The spectrum is that of independent particles, without local fields or spin–orbit coupling. The free electrons' damping isn't calculated, but taken as 0.1 eV. The transitions between bands are smeared by 0.1 eV, and their lifetimes, which would smooth peaks and dips, are left out.", "A reflectance is a flat surface's at normal incidence, and the colour is that of its mirror reflection in daylight. They and ε are means over polarisations. The film is free-standing and has that mean ε, and the sunlight is AM1.5G. The sphere is far smaller than the wavelength, and a value for a range is a mean over photon energy. The dip is the lowest clear local minimum from 390 to 750 nm, and its place is only rough.", "The lowest plasmon is taken as the first energy at which ε₁ rises through zero with an ε₂ under 2, or under 5 if that zero is sharp. The strongest peak of energy loss can lie far higher. Over 8 eV ε₁ often grazes zero, so the plasmon can be many eV wide, and another zero could have counted. Its energy hasn't been tested against measurement."], "values": {"unscreened_plasma_energy_of_free_electrons_eV": 3.45, "least_unscreened_plasma_energy_over_polarisations_eV": 3.03, "polarisation_of_plasmon_and_onset": "along c", "lowest_plasmon_eV": 17.46, "interband_onset_eV": null, "reflectance_percent": {"450 nm": 40, "550 nm": 49, "633 nm": 48, "650 nm": 48}, "permittivity_at_633_nm": {"ε1": 1.5, "ε2": 14}, "dip_in_reflectance": {"wavelength_nm": 430, "reflectance_percent": 38}, "interband_ε2": {"0.5 eV": 64, "0.75 eV": 45, "1 eV": 27, "1.25 eV": 16, "1.5 eV": 17, "2 eV": 13, "3 eV": 12, "5 eV": 6.9}, "colour_CIELAB": {"L*": 75, "a*": -3, "b*": 8, "C*": 8}, "sunlight_absorbed_by_an_opaque_piece_percent": 48, "daylight_through_a_10_nm_film_percent": 33, "width_of_hyperbolic_range_eV": 0.0, "absorption_of_a_small_sphere_in_water_um2_per_um3": {"400 to 700 nm": 17, "700 to 1350 nm": 7.1}, "mean_interband_ε2_from_800_to_2500_nm": 32}, "structure": {"cell": {"a": 3.97, "c": 9.558}, "sites": [["Ca", "2a", 0, 0, 0], ["Ni", "2c", 0, 0.5, 0.25], ["Ir", "2d", 0, 0.5, 0.75], ["P", "4e", 0, 0, 0.3799]], "relaxed_in": "r²SCAN", "starting_structure": "a calculated one from the Alexandria database"}, "ground_state": {"method": "r²SCAN", "program": "dft", "energy_above_hull_meV_per_atom": 122, "magnetic_order": "none"}, "notes_on_the_results": {"notes": ["The free electrons' plasma energy is 3.45 eV (3.0 across c and 4.2 along c). The plasmon is given for light polarised along c, where the crystal conducts best. That polarisation's ε₁ first rises through zero at 2.79 eV, but with an ε₂ of 5.9 that is too damped to count as a plasmon. The lowest zero that is sharp, or has little loss, is the plasmon at 17.46 eV.", "For light polarised along c, the ε₂ of the transitions between bands is already over 1 at 0.3 eV, the lowest energy that is looked at, so no onset is given. A clear window, in which it stays under 1 just above the plasmon, is looked for only where the plasmon lies under 5 eV.", "At 633 nm, by axis, ε is 7.1 + 12i across c and −9.7 + 17i along c. Depending on the polarisation, it reflects 40% across c and 64% along c, a contrast of 25 points by the unrounded values.", "Between 0.5 and 5 eV, a small sphere of it in water absorbs with its most prominent peak at 2.68 eV, where its cross-section for each volume is 24 μm² per μm³ and ε is −1.6 + 6.1i for the polarisation that absorbs most. By 5 eV that cross-section has risen further, to 54. The sphere's plasmon needs ε₁ near −3.5 and a small ε₂.", "From 1.26 eV to 2.79 eV, ε₁ is negative for one polarisation and positive for another, and that is the widest of several such stretches. But to count as hyperbolic it has to be larger in size than ε₂ in both, and no such range is 0.05 eV wide. Within that stretch it comes nearest at 2.10 eV, where ε is 9.4 + 13i across c and −9.1 + 13i along c."]}, "run_times": {"this_property": ["r²SCAN single point with independent-particle optics (5 atoms, 864 k-points, 68 bands, k·p interpolation between the k-points): 71 s on 4 vCPUs (Intel Xeon)."]}}